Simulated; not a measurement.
{"formula": "Y3ScO6", "space_group": "Cmc2_1", "property": "Raman spectrum", "method": {"name": "harmonic modes at Γ, from force constants, Born charges and Raman tensors by perturbation theory in r²SCAN, with Placzek's formula for a powder's areas at 532 nm and 300 K, off resonance", "program": "The DFT code, with our own scripts for the modes, their symmetries and their areas", "known_error": "In our tests on 40 insulators, half of 110 measured Raman lines were met within 1.4%, and nine in ten within 7%; the line of largest area was the one that is measured strongest in 8 of 10 crystals (whose spectra we took from memory), and no efficiency was set against a measured one."}, "notes": ["Strongest means of largest area. Widths aren't calculated, and a narrow line may stand taller.", "Only a few kinds of bond are examined in naming a mode's motion, so it may also stretch others.", "The remaining notes are on the crystal's structure and ground state.", "The gap in r²SCAN is typically 20 to 30% too narrow, by our tests."], "caution": "Some of these results are doubtful; see the notes after them.", "structure": {"cell": {"a": 8.909, "b": 10.938, "c": 5.533}, "sites": [["Y", "4a", 0, 0.1028, 0], ["Y", "8b", 0.1998, 0.3874, 0.053], ["Sc", "4a", 0, 0.3388, 0.57], ["O", "4a", 0, 0.2775, 0.2254], ["O", "4a", 0, 0.4825, 0.8346], ["O", "8b", 0.1557, 0.2477, 0.7494], ["O", "8b", 0.1608, 0.0147, 0.2743]], "relaxed_in": "r²SCAN", "starting_structure": "a calculated one from the Alexandria database"}, "values": {"lines_allowed_by_symmetry": 57, "strongest_line_cm-1": 629, "strongest_line_percent_of_area": 11, "strongest_line_efficiency_1e-9_per_cm_per_sr": 37, "total_efficiency_1e-9_per_cm_per_sr": 340, "lines": [{"frequency_cm-1": 84, "symmetry": "A2", "area_percent_of_strongest": 1, "kinetic_energy_and_motion": "Y 66%, O 19%, Sc 15%"}, {"frequency_cm-1": 112, "symmetry": "A1", "area_percent_of_strongest": 45, "kinetic_energy_and_motion": "Y 46%, Sc 28%, O 25%"}, {"frequency_cm-1": 120, "symmetry": "B1", "area_percent_of_strongest": "<1", "kinetic_energy_and_motion": "Y 87%"}, {"frequency_cm-1": 129, "symmetry": "A2", "area_percent_of_strongest": "<1", "kinetic_energy_and_motion": "Y 85%"}, {"frequency_cm-1": 132, "symmetry": "B2", "area_percent_of_strongest": 8, "kinetic_energy_and_motion": "Y 80%"}, {"frequency_cm-1": 136, "symmetry": "A1", "area_percent_of_strongest": 16, "kinetic_energy_and_motion": "Y 72%, O 24%"}, {"frequency_cm-1": 155, "symmetry": "B1", "area_percent_of_strongest": 1, "kinetic_energy_and_motion": "Y 76%"}, {"frequency_cm-1": 161, "symmetry": "B2", "area_percent_of_strongest": "<1", "kinetic_energy_and_motion": "Y 83%"}, {"frequency_cm-1": 165, "symmetry": "A1", "area_percent_of_strongest": 13, "kinetic_energy_and_motion": "Y 96%"}, {"frequency_cm-1": 171, "symmetry": "A2", "area_percent_of_strongest": 12, "kinetic_energy_and_motion": "Y 77%"}, {"frequency_cm-1": 190, "symmetry": "A2", "area_percent_of_strongest": 2, "kinetic_energy_and_motion": "Y 79%"}, {"frequency_cm-1": 200, "symmetry": "A1", "area_percent_of_strongest": 25, "kinetic_energy_and_motion": "O 46%, Y 35%, Sc 19%"}, {"frequency_cm-1": 202, "symmetry": "B2", "area_percent_of_strongest": 1, "kinetic_energy_and_motion": "Y 69%, Sc 18%"}, {"frequency_cm-1": 204, "symmetry": "B1", "area_percent_of_strongest": 3, "kinetic_energy_and_motion": "O 49%, Y 48%"}, {"frequency_cm-1": 221, "symmetry": "A2", "area_percent_of_strongest": 27, "kinetic_energy_and_motion": "O 53%, Y 24%, Sc 23%"}, {"frequency_cm-1": 227, "symmetry": "B2", "area_percent_of_strongest": "<1", "kinetic_energy_and_motion": "Y 70%, Sc 26%"}, {"frequency_cm-1": 236, "symmetry": "B2", "area_percent_of_strongest": 6, "kinetic_energy_and_motion": "Y 52%, O 28%, Sc 20%"}, {"frequency_cm-1": 242, "symmetry": "A1", "area_percent_of_strongest": 33, "kinetic_energy_and_motion": "O 61%, Y 38%"}, {"frequency_cm-1": 245, "symmetry": "A2", "area_percent_of_strongest": 10, "kinetic_energy_and_motion": "O 66%, Y 25%"}, {"frequency_cm-1": 245, "symmetry": "B1", "area_percent_of_strongest": 12, "kinetic_energy_and_motion": "O 39%, Sc 34%, Y 27%"}, {"frequency_cm-1": 273, "symmetry": "B1", "area_percent_of_strongest": 18, "kinetic_energy_and_motion": "O 61%, Y 39%"}, {"frequency_cm-1": 277, "symmetry": "A1", "area_percent_of_strongest": 7, "kinetic_energy_and_motion": "Y 75%"}, {"frequency_cm-1": 280, "symmetry": "A2", "area_percent_of_strongest": "<1", "kinetic_energy_and_motion": "O 70%, Y 29%"}, {"frequency_cm-1": 286, "symmetry": "B2", "area_percent_of_strongest": 20, "kinetic_energy_and_motion": "O 69%, Y 20%"}, {"frequency_cm-1": 296, "symmetry": "A1", "area_percent_of_strongest": 26, "kinetic_energy_and_motion": "O 77%, Y 16%"}, {"frequency_cm-1": 304, "symmetry": "B1", "area_percent_of_strongest": 9, "kinetic_energy_and_motion": "O 90%"}, {"frequency_cm-1": 309, "symmetry": "B1", "area_percent_of_strongest": 19, "kinetic_energy_and_motion": "O 67%, Y 28%"}, {"frequency_cm-1": 316, "symmetry": "A1", "area_percent_of_strongest": 80, "kinetic_energy_and_motion": "O 86%; stretches Sc–O"}, {"frequency_cm-1": 325, "symmetry": "A1", "area_percent_of_strongest": 9, "kinetic_energy_and_motion": "O 48%, Sc 31%, Y 21%"}, {"frequency_cm-1": 328, "symmetry": "A2", "area_percent_of_strongest": 5, "kinetic_energy_and_motion": "O 92%"}, {"frequency_cm-1": 336, "symmetry": "B2", "area_percent_of_strongest": 28, "kinetic_energy_and_motion": "O 76%"}, {"frequency_cm-1": 350, "symmetry": "B2", "area_percent_of_strongest": 17, "kinetic_energy_and_motion": "O 56%, Y 27%, Sc 17%"}, {"frequency_cm-1": 353, "symmetry": "A1", "area_percent_of_strongest": 7, "kinetic_energy_and_motion": "O 61%, Sc 23%, Y 16%"}, {"frequency_cm-1": 359, "symmetry": "B1", "area_percent_of_strongest": 5, "kinetic_energy_and_motion": "O 92%"}, {"frequency_cm-1": 375, "symmetry": "A2", "area_percent_of_strongest": "<1", "kinetic_energy_and_motion": "O 97%"}, {"frequency_cm-1": 377, "symmetry": "B1", "area_percent_of_strongest": 25, "kinetic_energy_and_motion": "O 93%"}, {"frequency_cm-1": 383, "symmetry": "A2", "area_percent_of_strongest": 33, "kinetic_energy_and_motion": "O 91%"}, {"frequency_cm-1": 406, "symmetry": "B1", "area_percent_of_strongest": 29, "kinetic_energy_and_motion": "O 95%"}, {"frequency_cm-1": 419, "symmetry": "A1", "area_percent_of_strongest": 45, "kinetic_energy_and_motion": "O 90%"}, {"frequency_cm-1": 421, "symmetry": "B2", "area_percent_of_strongest": 14, "kinetic_energy_and_motion": "O 80%"}, {"frequency_cm-1": 422, "symmetry": "A2", "area_percent_of_strongest": 7, "kinetic_energy_and_motion": "O 94%"}, {"frequency_cm-1": 422, "symmetry": "A1", "area_percent_of_strongest": 4, "kinetic_energy_and_motion": "O 90%"}, {"frequency_cm-1": 432, "symmetry": "B2", "area_percent_of_strongest": 25, "kinetic_energy_and_motion": "O 85%"}, {"frequency_cm-1": 443, "symmetry": "A1", "area_percent_of_strongest": 31, "kinetic_energy_and_motion": "O 74%, Sc 23%"}, {"frequency_cm-1": 460, "symmetry": "B2", "area_percent_of_strongest": 2, "kinetic_energy_and_motion": "O 72%, Sc 20%; stretches Sc–O"}, {"frequency_cm-1": 472, "symmetry": "B2", "area_percent_of_strongest": 4, "kinetic_energy_and_motion": "O 98%"}, {"frequency_cm-1": 497, "symmetry": "B1", "area_percent_of_strongest": 13, "kinetic_energy_and_motion": "O 74%, Sc 25%; stretches Sc–O"}, {"frequency_cm-1": 510, "symmetry": "A1", "area_percent_of_strongest": 14, "kinetic_energy_and_motion": "O 95%"}, {"frequency_cm-1": 521, "symmetry": "B2", "area_percent_of_strongest": 2, "kinetic_energy_and_motion": "O 95%"}, {"frequency_cm-1": 531, "symmetry": "A2", "area_percent_of_strongest": 52, "kinetic_energy_and_motion": "O 93%"}, {"frequency_cm-1": 541, "symmetry": "B2", "area_percent_of_strongest": "<1", "kinetic_energy_and_motion": "O 90%"}, {"frequency_cm-1": 564, "symmetry": "A1", "area_percent_of_strongest": 22, "kinetic_energy_and_motion": "O 94%; stretches Sc–O"}, {"frequency_cm-1": 574, "symmetry": "B1", "area_percent_of_strongest": 20, "kinetic_energy_and_motion": "O 95%"}, {"frequency_cm-1": 603, "symmetry": "A2", "area_percent_of_strongest": "<1", "kinetic_energy_and_motion": "O 84%; stretches Sc–O"}, {"frequency_cm-1": 605, "symmetry": "B2", "area_percent_of_strongest": 4, "kinetic_energy_and_motion": "O 99%"}, {"frequency_cm-1": 629, "symmetry": "A1", "area_percent_of_strongest": 100, "kinetic_energy_and_motion": "O 89%; stretches Sc–O"}, {"frequency_cm-1": 651, "symmetry": "B2", "area_percent_of_strongest": 6, "kinetic_energy_and_motion": "O 95%; stretches Sc–O"}], "optical_modes_by_where_symmetry_allows_them": {"Raman": "13A2", "Raman and infrared": "16A1 + 12B1 + 16B2"}, "mean_electronic_permittivity": 4.04}, "ground_state": {"method": "r²SCAN", "program": "dft", "energy_above_hull_meV_per_atom": 66, "magnetic_order": "none"}, "notes_on_the_results": {"notes": ["The line at 316 cm⁻¹ is 80% as strong as the strongest, so a small error could make them change places.", "In the vibration at 629 cm⁻¹, with the largest move of an atom taken as 0.1 Å, the first-order changes of length include −0.03 to +0.12 Å for Sc–O (1.98 to 2.35 Å long, and changing most at 1.98) and −0.10 to +0.03 Å for Y–O (2.23 to 2.52 Å long, and changing most at 2.28).", "For the three strongest lines, the sites with at least 15% of the kinetic energy are: O3 (55%) and O1 (26%) in the A1 line at 629 cm⁻¹; O1 (42%) and O2 (30%) in the A1 line at 316 cm⁻¹; O4 (72%) and O3 (20%) in the A2 line at 531 cm⁻¹. An element's sites are numbered in the structure's order.", "Polar modes are given at their transverse frequencies, with only the Raman area that is scattered within about 15 cm⁻¹ of those. Their longitudinal and oblique waves scatter at other frequencies, up to 693 cm⁻¹, and are left out of the lines, the total and the shares.", "A separate calculation of its harmonic spectrum, by frozen waves, found no imaginary mode at its own wavevectors.", "The remaining notes are on the crystal's structure and ground state.", "The crystal lies 66 meV per atom above another structure of this formula, one built by analogy with a form of Ho₃ScO₆, in space group R-3."]}, "run_times": {"this_property": ["r²SCAN DFPT Γ-point phonons, permittivity and Born charges with their ground state (20 atoms, 36 k-points, further k-points of its own for the field's response): 52 s on 16 vCPUs (AMD EPYC).", "r²SCAN DFPT Raman tensors and χ⁽²⁾ with their ground state (20 atoms, 3×3×3 k-mesh, 36-point k-mesh for the density and further k-points of its own for the field's response): 60 s on 16 vCPUs (AMD EPYC).", "Together these used 30 vCPU-minutes."]}}